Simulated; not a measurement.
{"formula": "Y5IrAu4", "space_group": "P4/mmm", "property": "relaxed structure and formation energy", "method": {"name": "r²SCAN", "program": "our DFT code", "known_error": "On alloys and other crystals with few anions or none in our tests, it missed measured formation enthalpies by 0.05 eV per atom and volumes by 1.5% on average. Its competing phases and elements may have used any of our builds. Put on one zero, their energies agreed within 0.13 meV per atom in nine of ten, but about one magnetic run in fifty ended in another state."}, "notes": ["A learned potential took the relaxation's first steps, and DFT finished it. No distortion of lower symmetry was looked for, except any that an order of spins or orbitals brings, so the crystal may be unstable against one.", "The values with spin–orbit coupling rest on a further run, with no atom moved. All the others leave it out. In our tests on six compounds, our DFT code and VASP differed by 0.01 eV per atom on average in the coupling's effect on the formation energy.", "The hull is built from a list of measured and predicted phases of these elements, in the same method. Most of those were relaxed by a learned potential and then loosely by DFT, which in a few left the potential's cell as it was.", "In our tests the cohesive energies of 22 transition metals missed by 0.4 eV per atom on average, and a compound carries its elements' errors in proportion.", "The states at the Fermi level are averaged over about 0.1 eV.", "A label such as Y1 counts that element's sites, in the structure's order.", "The formation energy is relative to hcp Y (ferromagnetic in r²SCAN, unlike the real metal; the moments lower that metal by about 40 meV per Y atom), fcc Ir and fcc Au.", "Our list of phases has no other structure of this formula, so none was compared."], "structure": {"cell": {"a": 3.533, "c": 17.939}, "sites": [["Y", "1a", 0, 0, 0], ["Y", "2g", 0, 0, 0.2039], ["Y", "2g", 0, 0, 0.4082], ["Ir", "1d", 0.5, 0.5, 0.5], ["Au", "2h", 0.5, 0.5, 0.1007], ["Au", "2h", 0.5, 0.5, 0.3044]], "relaxed_in": "r²SCAN", "before_relaxation": {"source": "a calculated one from the Alexandria database", "space_group": "P4/mmm", "cell": {"a": 3.57, "c": 17.917}, "sites": [["Y", "1a", 0, 0, 0], ["Y", "2g", 0, 0, 0.2048], ["Y", "2g", 0, 0, 0.4089], ["Ir", "1d", 0.5, 0.5, 0.5], ["Au", "2h", 0.5, 0.5, 0.101], ["Au", "2h", 0.5, 0.5, 0.304]]}}, "values": {"formation_energy_eV_per_atom": -0.904, "energy_above_hull_meV_per_atom": 35, "cohesive_energy_eV_per_atom": 5.05, "band_gap_eV": 0.0, "states_at_fermi_level_per_eV_per_atom": 0.58, "unenhanced_sommerfeld_coefficient_mJ_per_K2_per_mol_of_atoms": 1.36, "density_g_per_cm3": 10.56, "volume_Å3_per_atom": 22.39, "magnetic_order": "none", "formation_energy_with_spin_orbit_eV_per_atom": -0.922, "band_gap_with_spin_orbit_eV": 0.0, "states_at_fermi_level_with_spin_orbit_per_eV_per_atom": 0.54, "dimensions_of_bonding": 3, "is_polar": false, "nearest_neighbours_Å": {"Y–Ir": 2.99, "Y–Au": 3.08}, "neighbours": {"Y1": "8 Au at 3.08 Å and 6 Y (4 at 3.53 and 2 at 3.66 Å)", "Y2": "8 Au (4 at 3.08 and 4 at 3.11 Å) and 6 Y (4 at 3.53 and 2 at 3.66 Å)", "Y3": "4 Ir at 2.99 Å, 4 Au at 3.12 Å and 6 Y (1 at 3.29, 4 at 3.53 and 1 at 3.66 Å)", "Ir": "8 Y at 2.99 Å and 2 Au at 3.51 Å", "Au1": "8 Y (4 at 3.08 and 4 at 3.11 Å) and 6 Au (4 at 3.53, 1 at 3.61 and 1 at 3.65 Å)", "Au2": "8 Y (4 at 3.08 and 4 at 3.12 Å), 1 Ir at 3.51 Å and 4 Au at 3.53 Å"}, "shortest_distances_of_other_pairs_Å": {"Ir–Ir": 3.53}, "lowest_mixture_of_other_formulas": [{"formula": "YAu", "space_group": "Cmcm", "share_of_atoms": 0.733, "formation_energy_eV_per_atom": -0.957, "structure_is_from": "the Materials Project"}, {"formula": "Y4Ir3Au", "space_group": "P4/mmm", "share_of_atoms": 0.267, "formation_energy_eV_per_atom": -0.891, "structure_is_by_analogy": true}], "energy_above_that_mixture_meV_per_atom": 35}, "notes_on_the_results": {"notes": ["No lower state came from starting with parallel or opposed spins."]}, "run_times": {"relaxation_and_ground_state": ["The learned potential PET-MAD, first guess at the structure, which DFT may not use (10 atoms): 9 s on 4 vCPUs (Intel Xeon).", "Our DFT code, r²SCAN single point, 9 runs (10 atoms): from 9 s (144 k-points, light settings) to 33 s (392 k-points) on 4 vCPUs, summing to 2.8 min.", "Our DFT code, r²SCAN single point, 4 runs (20 atoms, spin-polarised, light settings): from 12 s (81 k-points) to 13 s (98 k-points) on 16 vCPUs (AMD EPYC), summing to 50 s.", "Our DFT code, r²SCAN relaxation, 2 runs (10 atoms): 11 s (256 k-points, 5 steps) and 13 s (392 k-points, 4 steps) on 16 vCPUs (AMD EPYC).", "Our DFT code, r²SCAN single point with band energies (10 atoms, 256 k-points, bands at 130 k-points): 8 s on 16 vCPUs (AMD EPYC).", "Our DFT code, r²SCAN single point with density of states (10 atoms, 98 k-points, 784-point k-mesh for the density of states): 23 s on 4 vCPUs (AMD EPYC).", "Our DFT code, r²SCAN+SOC single point with density of states (10 atoms, 98 k-points, 784-point k-mesh for the density of states): 24 s on 16 vCPUs (AMD EPYC).", "Together these used 41 vCPU-minutes."]}}